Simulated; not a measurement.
{"material": "amorphous SiO₂/largely crystalline HfO₂ with an oxide layer of 50% Ce and 50% Yb, at 3.6×10¹⁴ cations/cm²", "family": "thinner and thicker dipole layers between amorphous silica and largely crystalline hafnia", "design": {"dopant": "Ce", "codopant": "Yb", "share": 50, "cations": 4}, "added_cations_1e14_per_cm2": {"Ce": 1.81, "Yb": 1.81}, "method": "Learned potentials made this structure. NEP89 quenched the two films, and PET-MAD relaxed them, and then, with every mass set to 25 u, melted the middle of the stack at 5000 K, held it at 3200 K for 4.5 ps, cooled it to 1400 K in 9 ps and then to 100 K, and relaxed it. r²SCAN in VASP at 420 eV (PAW, Γ point, dipole correction) then relaxed it for up to 12 steps, towards 0.12 eV/Å. Atoms tagged 0 stayed where the potentials put them, and those tagged 2 moved as one body. A threshold shift is the vacuum step of a blank, which is the same stack with a layer of HfO₂, less this stack's. The learned potential is poor for open 4f shells, so it melted Lu in place of Yb, and only the DFT relaxation tells the two apart. There Yb is trivalent, with its 4f electrons held in the core, so their levels are left out of the gap. Our DFT code has no PAW file of Eu, Gd or Yb with 4f in the core, so VASP calculated these cells. The undoped ones are our DFT code's. The blank's layer has as many cations as this one. What HSE06 adds to the blank is taken from a blank with eight. No cell was tested for whether bonds still join the silica to the hafnia.", "check_against_measurements": "At this dose the method failed its check. With La, Al and Y, mean shifts from the blank were 0.165 V off, where predicting no shift gives 0.166, though the three came out in the measured order. From the stack with no layer, which wasn't the check's zero, they were 0.05 V off. The measured values were interpolated or scaled from other doses, and the other elements and quantities are unchecked at this one. No measured shift was compared for Ce. No measured shift was compared for Yb.", "limits": "There is no silicon channel, gate metal or fixed charge, and the layer was put at the interface by hand. The potentials have no explicit long-range electrostatics. PET-MAD's energies favour large dipoles more than r²SCAN's do, so it probably exaggerates differences between layers. The slab's free faces can set its gap. The melt's height is fixed by an assumed volume for each oxide, which the added thickness mostly repeats.", "note": "This is one small glass. Its step scatters from glass to glass by 0.6 to 1.2 V, depending on the layer, so only the mean of many is a prediction. A state's shares are of its weight inside VASP's PAW spheres, and another division would give other shares.", "zero_of_the_shifts": "The blank only adds HfO₂ to HfO₂, which should shift nothing, yet its vacuum step lies 0.21 ± 0.05 V from that of the stack with no layer, for an unknown cause. So the zero of these shifts is unsure by about that much, and those from the blank were mostly more negative than the measured ones.", "threshold_shift_of_all_cells_V": {"mean": -0.228, "standard_error": 0.074, "cells": 122, "mean_from_the_stack_with_no_layer": -0.015}, "r2SCAN": {"vacuum_step_hafnia_less_silica_eV": -1.161, "slab_gap_eV": 0.751, "highest_filled_state_shares": {"Si": 0.02, "O": 0.87, "Hf": 0.0, "Ce": 0.02, "Yb": 0.09}, "lowest_empty_state_shares": {"Si": 0.0, "O": 0.01, "Hf": 0.0, "Ce": 0.99, "Yb": 0.0}, "threshold_shift_V": 0.663, "largest_force_left_eV_per_angstrom": 0.255, "dopants": {"Ce": {"effective_coordination_number": 4.28, "oxygen_bond_angstrom": 2.206, "share_of_its_oxygens_on_Si": 0.75, "share_of_its_oxygens_on_Hf": 0.38}, "Yb": {"effective_coordination_number": 4.8, "oxygen_bond_angstrom": 2.16, "share_of_its_oxygens_on_Si": 0.91, "share_of_its_oxygens_on_Hf": 0.36}}, "Si_O_Si_bridges": 36, "oxygens_on_one_Si": 24, "O_O_bonds": 0}, "structure_from_the_learned_potentials": {"cell_angstrom": [10.5, 10.5, 29.0], "elements": "Si O O Si Si Si Si O O Si Si O Si O O O O O O Si O O Si O O O O Si O Si O Si O O O O O O Si O O O Si O Si O Si Si O Si O Si Si O O Si O O O O O O O Si O Si O O O O O O O O O O Hf O O O O O O Hf Hf O Hf Hf Hf Hf O Hf O O Hf Hf Hf O O O O O O Hf Hf O O O O O O O Hf O O Hf O O O O O Hf O Hf O O O O O O O Hf O Hf O Hf Hf O O O Hf O Hf Hf O O Ce Yb O Yb O Ce O O O", "tags": "11100111110010101000110110011010100010101011100001110010100110110111010111121121121111111211121121112122112111212211122121112212122112112111221111111111111", "positions_angstrom": [[0.027, 2.938, 15.516], [1.922, 5.871, 10.765], [7.488, 9.252, 14.395], [3.596, 3.694, 6.668], [5.059, 10.08, 8.488], [9.266, 3.194, 11.748], [3.467, 5.881, 11.297], [5.665, 10.294, 12.847], [1.497, 9.556, 14.525], [1.062, 8.655, 13.161], [6.963, 6.134, 8.255], [6.933, 4.547, 8.546], [9.673, 0.101, 11.38], [4.485, 0.013, 5.277], [4.328, 3.963, 15.016], [4.47, 0.942, 7.791], [2.316, 2.88, 12.999], [0.477, 1.61, 7.935], [4.698, 9.013, 7.34], [1.615, 8.083, 7.126], [6.352, 3.955, 16.705], [10.23, 5.822, 9.386], [4.222, 6.594, 6.621], [1.567, 1.071, 19.484], [8.106, 3.531, 10.686], [10.227, 4.294, 7.277], [6.672, 10.283, 8.654], [7.06, 9.491, 12.827], [4.156, 4.558, 10.667], [5.058, 1.201, 6.274], [10.498, 4.292, 11.518], [3.952, 9.093, 5.876], [9.958, 10.436, 9.785], [4.401, 7.62, 5.34], [2.312, 8.982, 5.917], [0.42, 6.954, 7.054], [3.332, 5.584, 12.917], [8.428, 6.353, 7.552], [4.266, 3.278, 9.723], [5.656, 6.439, 7.363], [0.121, 9.692, 12.305], [4.059, 3.789, 8.215], [3.344, 2.059, 12.03], [3.254, 2.2, 10.422], [7.182, 3.235, 9.411], [4.502, 2.638, 5.824], [7.608, 0.792, 7.755], [0.862, 3.185, 7.752], [8.03, 2.126, 8.627], [7.107, 6.747, 11.34], [3.196, 0.52, 12.516], [0.792, 4.918, 10.2], [9.959, 5.845, 7.793], [2.048, 3.235, 6.652], [0.236, 7.303, 13.622], [10.395, 0.1, 8.188], [6.994, 6.858, 9.721], [1.39, 3.783, 9.178], [3.802, 5.15, 6.019], [4.34, 9.842, 9.849], [8.165, 10.233, 11.895], [8.996, 0.065, 7.326], [0.442, 4.265, 14.541], [6.087, 2.345, 16.355], [0.916, 9.347, 7.927], [1.318, 9.53, 16.107], [5.756, 2.647, 9.853], [4.341, 7.107, 10.891], [6.688, 1.162, 6.439], [4.811, 2.565, 12.61], [2.917, 7.122, 7.535], [6.31, 5.49, 12.03], [3.589, 7.842, 20.099], [10.246, 9.663, 16.541], [6.743, 2.062, 19.112], [6.872, 0.388, 23.723], [9.519, 5.717, 13.423], [1.458, 2.817, 16.397], [8.802, 6.165, 22.083], [8.349, 5.071, 18.552], [6.201, 1.965, 14.774], [10.066, 4.124, 21.341], [4.061, 2.644, 19.498], [2.546, 4.421, 14.214], [6.008, 8.288, 16.159], [6.706, 9.98, 17.096], [2.884, 9.057, 18.497], [5.304, 7.025, 19.211], [0.36, 2.473, 20.439], [5.4, 5.965, 22.592], [5.268, 6.58, 15.247], [5.664, 2.45, 20.799], [4.529, 8.231, 17.661], [3.713, 9.556, 22.551], [7.155, 10.401, 18.972], [10.467, 6.079, 20.751], [7.739, 7.743, 21.376], [3.772, 0.067, 19.478], [4.613, 1.842, 16.857], [2.556, 5.373, 16.236], [6.784, 4.966, 23.566], [9.869, 1.608, 15.001], [0.504, 7.666, 21.846], [5.632, 10.007, 22.532], [4.635, 5.306, 16.565], [6.602, 8.575, 19.765], [7.546, 2.831, 21.633], [6.284, 6.246, 20.81], [10.118, 6.354, 16.556], [4.107, 5.367, 18.761], [2.124, 2.628, 21.467], [9.262, 7.614, 19.895], [2.876, 0.7, 21.295], [6.198, 8.035, 22.703], [2.347, 0.079, 16.917], [0.912, 4.927, 17.277], [1.715, 3.656, 18.864], [6.518, 0.42, 20.915], [4.758, 4.252, 21.569], [8.627, 6.53, 11.874], [3.646, 6.696, 23.094], [3.11, 4.322, 20.322], [8.168, 7.854, 16.905], [8.193, 3.16, 18.194], [8.681, 9.422, 21.994], [10.025, 0.956, 21.438], [0.6, 6.171, 18.797], [9.037, 2.552, 23.672], [9.034, 9.986, 19.05], [1.973, 5.791, 21.06], [4.593, 1.442, 22.119], [10.106, 7.974, 17.885], [8.006, 5.694, 14.685], [8.314, 1.08, 22.553], [1.0, 8.815, 19.201], [10.304, 9.463, 20.731], [8.438, 4.207, 22.767], [9.597, 3.805, 16.615], [9.696, 2.288, 18.892], [6.227, 6.426, 17.516], [2.596, 7.823, 21.85], [1.591, 9.755, 21.599], [8.123, 5.872, 16.689], [2.753, 1.852, 18.066], [2.386, 8.319, 12.398], [4.643, 9.387, 15.199], [4.315, 0.687, 14.42], [4.2, 9.022, 11.673], [7.588, 1.781, 16.789], [8.514, 0.124, 15.717], [9.848, 1.706, 11.68], [6.162, 4.053, 13.469], [6.572, 8.136, 12.035], [1.678, 8.164, 16.913], [8.618, 3.719, 13.13]]}, "structure_after_r2SCAN": {"cell_angstrom": [10.5, 10.5, 29.0], "elements": "Si O O Si Si Si Si O O Si Si O Si O O O O O O Si O O Si O O O O Si O Si O Si O O O O O O Si O O O Si O Si O Si Si O Si O Si Si O O Si O O O O O O O Si O Si O O O O O O O O O O Hf O O O O O O Hf Hf O Hf Hf Hf Hf O Hf O O Hf Hf Hf O O O O O O Hf Hf O O O O O O O Hf O O Hf O O O O O Hf O Hf O O O O O O O Hf O Hf O Hf Hf O O O Hf O Hf Hf O O Ce Yb O Yb O Ce O O O", "tags": "11100111110010101000110110011010100010101011100001110010100110110111010111121121121111111211121121112122112111212211122121112212122112112111221111111111111", "positions_angstrom": [[0.128, 3.192, 15.273], [2.046, 5.933, 10.684], [7.69, 9.29, 14.401], [3.596, 3.694, 6.668], [5.059, 10.08, 8.488], [9.354, 3.322, 11.724], [3.561, 5.936, 11.316], [5.922, 10.431, 12.836], [1.741, 9.758, 14.504], [1.281, 8.854, 13.156], [6.963, 6.134, 8.255], [6.933, 4.547, 8.546], [9.875, 0.234, 11.38], [4.485, 0.013, 5.277], [4.588, 4.08, 15.039], [4.47, 0.942, 7.791], [2.549, 2.866, 13.186], [0.477, 1.61, 7.935], [4.698, 9.013, 7.34], [1.615, 8.083, 7.126], [6.707, 4.096, 16.626], [10.288, 5.865, 9.372], [4.222, 6.594, 6.621], [1.966, 1.285, 19.528], [8.183, 3.597, 10.658], [10.227, 4.294, 7.277], [6.672, 10.283, 8.654], [7.274, 9.564, 12.827], [4.284, 4.645, 10.65], [5.058, 1.201, 6.274], [10.584, 4.418, 11.5], [3.952, 9.093, 5.876], [10.011, 10.488, 9.79], [4.401, 7.62, 5.34], [2.312, 8.982, 5.917], [0.42, 6.954, 7.054], [3.343, 5.576, 12.913], [8.428, 6.353, 7.552], [4.326, 3.341, 9.734], [5.656, 6.439, 7.363], [0.453, 9.936, 12.252], [4.059, 3.789, 8.215], [3.525, 2.137, 12.104], [3.316, 2.309, 10.516], [7.221, 3.25, 9.419], [4.502, 2.638, 5.824], [7.608, 0.792, 7.755], [0.862, 3.185, 7.752], [8.03, 2.126, 8.627], [7.211, 6.833, 11.301], [3.463, 0.582, 12.568], [0.884, 4.987, 10.16], [9.959, 5.845, 7.793], [2.048, 3.235, 6.652], [0.31, 7.589, 13.581], [10.395, 0.1, 8.188], [7.015, 6.903, 9.696], [1.39, 3.783, 9.178], [3.802, 5.15, 6.019], [4.351, 9.85, 9.861], [8.432, 10.281, 11.979], [8.996, 0.065, 7.326], [0.558, 4.478, 14.264], [6.483, 2.475, 16.352], [0.916, 9.347, 7.927], [1.679, 9.755, 16.092], [5.797, 2.661, 9.876], [4.492, 7.153, 10.996], [6.688, 1.162, 6.439], [5.011, 2.658, 12.655], [2.917, 7.122, 7.535], [6.441, 5.591, 12.048], [4.058, 8.108, 20.042], [10.625, 9.866, 16.585], [7.185, 2.37, 19.114], [7.318, 0.673, 23.663], [9.745, 5.944, 13.302], [1.601, 3.155, 16.066], [9.248, 6.45, 22.022], [8.636, 5.287, 18.47], [6.557, 2.091, 14.772], [10.512, 4.409, 21.281], [4.52, 2.811, 19.565], [2.714, 4.467, 14.331], [6.312, 8.429, 16.018], [7.074, 10.024, 17.036], [3.272, 9.194, 18.422], [5.786, 7.284, 19.113], [0.812, 2.744, 20.416], [5.846, 6.25, 22.532], [5.506, 6.692, 15.167], [6.125, 2.761, 20.805], [4.876, 8.375, 17.575], [4.159, 9.841, 22.49], [7.508, 10.695, 18.889], [10.909, 6.366, 20.73], [8.185, 8.028, 21.316], [4.16, 0.305, 19.298], [5.03, 1.965, 16.896], [2.857, 5.487, 16.308], [7.231, 5.251, 23.506], [9.992, 1.794, 14.905], [0.951, 7.95, 21.786], [6.078, 10.292, 22.472], [4.954, 5.468, 16.537], [7.024, 8.848, 19.697], [7.992, 3.116, 21.573], [6.714, 6.538, 20.751], [10.57, 6.442, 16.514], [4.596, 5.593, 18.75], [2.57, 2.913, 21.407], [9.695, 7.909, 19.836], [3.323, 0.984, 21.235], [6.644, 8.32, 22.642], [2.723, 0.298, 16.876], [1.22, 4.934, 17.293], [2.341, 3.808, 18.742], [6.964, 0.705, 20.855], [5.204, 4.536, 21.509], [8.752, 6.634, 11.766], [4.092, 6.981, 23.034], [3.559, 4.6, 20.257], [8.702, 8.022, 16.905], [8.603, 3.394, 18.119], [9.127, 9.707, 21.934], [10.471, 1.241, 21.378], [0.956, 6.267, 18.779], [9.483, 2.837, 23.612], [9.374, 10.463, 19.1], [2.419, 6.076, 21.0], [5.039, 1.727, 22.059], [10.558, 8.053, 17.803], [8.286, 5.96, 14.612], [8.761, 1.365, 22.493], [1.401, 9.003, 19.144], [10.742, 9.764, 20.643], [8.885, 4.492, 22.707], [9.713, 4.046, 16.388], [10.346, 2.924, 18.714], [6.621, 6.663, 17.365], [3.042, 8.108, 21.79], [2.037, 10.04, 21.538], [8.543, 6.066, 16.596], [3.319, 1.931, 18.174], [2.593, 8.362, 12.459], [4.892, 9.497, 15.153], [4.629, 0.846, 14.419], [4.386, 9.094, 11.715], [7.928, 1.835, 16.866], [8.839, 0.173, 15.71], [9.964, 1.846, 11.647], [6.387, 4.176, 13.509], [6.732, 8.243, 12.016], [2.084, 8.364, 16.85], [8.7, 3.865, 13.102]]}, "run_times": ["melt and quench of 2 cells with the learned potential PET-MAD, 64 runs (155 atoms): 1,972 to 4,486 s each on 4 vCPUs (AMD EPYC, Intel Xeon).", "r²SCAN relaxation in VASP, 128 runs (155 atoms): 1,279 to 12,850 s each on 16 vCPUs (AMD EPYC, Intel Xeon).", "HSE06 single point in VASP, 4 runs (155 atoms): 1,274 to 2,523 s each on 16 vCPUs (AMD EPYC, Intel Xeon)."]}